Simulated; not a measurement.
{"formula": "CsSrFe2Br8", "space_group": "P-1", "property": "relaxed structure and formation energy", "method": {"name": "r²SCAN+U+rVV10 (U = 2.5 eV on Fe)", "program": "dft", "known_error": "On oxides and halides with a U in our tests, it missed measured formation enthalpies by 0.03 eV per atom and volumes by 2% on average. Its competing phases and elements may have used any of our builds. Put on one zero, their energies agreed within 0.13 meV per atom in nine of ten, but about one magnetic run in fifty ended in another state."}, "notes": ["A learned potential took the relaxation's first steps, and DFT finished it. No distortion of lower symmetry was looked for, except any that an order of spins or orbitals brings, so the crystal may be unstable against one.", "The hull is built from a list of measured and predicted phases of these elements, in the same method. Most of those were relaxed by a learned potential and then loosely by DFT, which in a few left the potential's cell as it was.", "The energies of the metals with a U, and of O₂, F₂ and Cl₂, each have a shift that is fitted to measured formation enthalpies.", "A label such as Cs1 counts that element's sites, in the structure's order.", "The formation energy is relative to bcc Cs, fcc Sr (ferromagnetic in r²SCAN+rVV10, unlike the real metal; the moments lower that metal by about 8 meV per Sr atom), Fe's fitted energy and solid Br₂.", "Our list of phases has no other structure of this formula, so none was compared.", "In our tests on five chlorides and bromides, the gap in r²SCAN with a U was up to 1.5 eV too narrow.", "r²SCAN+U+rVV10 can choose the wrong magnetic order, or give one to a crystal that really has none.", "With a U, an order of the d orbitals can distort a crystal far more than it really does."], "caution": "Some of these results are doubtful; see the notes after them.", "values": {"formation_energy_eV_per_atom": -1.315, "energy_above_hull_meV_per_atom": 96, "band_gap_eV": 0.64, "gap_is_direct": false, "least_direct_gap_eV": 0.67, "density_g_per_cm3": 3.68, "volume_Å3_per_atom": 36.53, "magnetic_order": "antiferromagnetic", "kind_of_order_is_decided_in_this_method": false, "net_moment_μB_per_formula_unit": 0.0, "dimensions_of_bonding": 3, "is_polar": false, "nearest_neighbours_Å": {"Fe–Br": 2.32, "Sr–Br": 2.94, "Cs–Br": 3.58}, "neighbours": {"Cs1": "8 Br at 3.58 to 4.01 Å", "Cs2": "8 Br at 3.62 to 3.83 Å", "Sr1 and Sr2": "6 Br at 2.94 to 3.13 Å [SrBr₆ octahedron, angles 80 to 100°]", "Fe1": "4 Br at 2.32 to 2.39 Å [FeBr₄ tetrahedron, angles 105 to 120°]", "Fe2": "4 Br at 2.42 to 2.50 Å [FeBr₄ tetrahedron, angles 103 to 117°]", "Br1 and Br8": "1 Fe at 2.35 to 2.50 Å and 1 Sr at 2.94 to 3.12 Å", "Br2 and Br7": "1 Fe at 2.32 to 2.42 Å and 2 Cs at 3.79 to 4.01 Å", "Br3, Br4, Br5 and Br6": "1 Fe at 2.38 to 2.48 Å, 1 Sr at 3.01 to 3.13 Å and 1 Cs at 3.58 to 3.67 Å"}, "lowest_mixture_of_other_formulas": [{"formula": "Cs3Fe2Br9", "space_group": "P6_3/mmc", "share_of_atoms": 0.389, "formation_energy_eV_per_atom": -1.343}, {"formula": "FeBr2", "space_group": "P-3m1", "share_of_atoms": 0.25, "formation_energy_eV_per_atom": -0.838, "structure_is_from": "the Materials Project"}, {"formula": "SrBr2", "space_group": "P4/n", "share_of_atoms": 0.25, "formation_energy_eV_per_atom": -2.424, "structure_is_from": "the Materials Project"}, {"formula": "FeBr3", "space_group": "R-3", "share_of_atoms": 0.111, "formation_energy_eV_per_atom": -0.658, "structure_is_from": "the Materials Project"}], "energy_above_that_mixture_meV_per_atom": 96}, "structure": {"cell": {"a": 7.786, "b": 10.55, "c": 10.937, "alpha": 102.03, "beta": 93.01, "gamma": 91.72}, "sites": [["Cs", "1a", 0, 0, 0], ["Cs", "1f", 0.5, 0, 0.5], ["Sr", "1c", 0, 0.5, 0], ["Sr", "1h", 0.5, 0.5, 0.5], ["Fe", "2i", 0.0167, 0.7188, 0.4187], ["Fe", "2i", 0.4797, 0.272, 0.087], ["Br", "2i", 0.0025, 0.5115, 0.2878], ["Br", "2i", 0.0566, 0.901, 0.3342], ["Br", "2i", 0.2324, 0.266, 0.4625], ["Br", "2i", 0.2408, 0.2776, 0.9299], ["Br", "2i", 0.2524, 0.7266, 0.0231], ["Br", "2i", 0.2521, 0.7266, 0.57], ["Br", "2i", 0.436, 0.0871, 0.1823], ["Br", "2i", 0.4775, 0.4911, 0.2289]], "relaxed_in": "r²SCAN+U+rVV10 (U = 2.5 eV on Fe)", "before_relaxation": {"source": "a calculated one from the Alexandria database", "space_group": "C2/m", "cell": {"a": 11.553, "b": 7.899, "c": 10.921, "beta": 98.36}, "sites": [["Cs", "2a", 0, 0, 0], ["Sr", "2c", 0, 0, 0.5], ["Fe", "4i", 0.395, 0, 0.7159], ["Br", "4i", 0.2686, 0, 0.5217], ["Br", "4i", 0.313, 0, 0.9011], ["Br", "8j", 0.0226, 0.2549, 0.7175]]}}, "notes_on_the_results": {"notes": ["The crystal's relaxation began in space group C2/m with 12 atoms in the primitive cell, and didn't keep that symmetry.", "Through its 6 Br, each Sr shares corners with 6 Fe. Through its 4 Br, each Fe shares corners with 3 Sr. That count leaves out Cs.", "The magnetic order is undecided, since the lowest states are too close to rank with confidence.", "The gap depends on the order: in r²SCAN+U+rVV10 and on the same k-points, another state, with a net moment of 9.0 μB per formula unit, has a gap that is 0.07 eV narrower.", "Against the structure on which the magnetic orders were first compared, the lowest one's relaxation strains the crystal by up to 3.9% and shifts atoms by up to 0.50 Å.", "Occupations of the d shells' natural orbitals, out of 1 for each spin, with U = 2.5 eV on Fe: Fe1, majority 1.00 × 5 and minority 0.29, 0.27, 0.25, 0.13, 0.11; Fe2, majority 1.00 × 5 and minority 0.99, 0.10, 0.09, 0.07, 0.04.", "The electrons with a U may settle in several states, and this is the lowest that a search found in this cell. The orbitals with a U have less symmetry than the starting structure, and the atoms were free to follow.", "The band gap is indirect, from the zone-boundary point k = (0, 0.5, −0.5) to the zone-boundary point k = (0.5, 0, 0). The least direct gap lies at the zone-boundary point k = (0.5, 0, 0). Here k is in the reciprocal axes of the conventional cell."]}, "run_times": {"relaxation_and_ground_state": ["The learned potential PET-OMat, first guess at the structure, which DFT may not use (12 atoms): 12 s on 4 vCPUs (AMD EPYC).", "r²SCAN+U+rVV10 single point, 4 runs (12 atoms): from 14 s to 30 s (both of those: 24 k-points, spin-polarised) on 4 vCPUs (Intel Xeon), summing to 77 s.", "r²SCAN+U+rVV10 single point, 30 runs (spin-polarised): from 6 s (12 atoms, 48 k-points, light settings) to 1.9 min (48 atoms, 12 k-points, light settings) on 16 vCPUs, summing to 13 min.", "r²SCAN+U+rVV10 search for the lowest filling of the orbitals, 2 runs (12 atoms, spin-polarised, light settings): 4.8 min (8 k-points) and 5.2 min (9 k-points) on 4 vCPUs (Intel Xeon).", "r²SCAN+U+rVV10 search for the lowest filling of the orbitals (48 atoms, 2 k-points, spin-polarised, light settings): 2.0 min on 16 vCPUs (Intel Xeon).", "r²SCAN+U+rVV10 relaxation, 10 runs (spin-polarised): from 17 s (12 atoms, 96 k-points, 2 steps) to 8.9 min (48 atoms, 12 k-points, 16 steps) on 16 vCPUs, summing to 25 min.", "r²SCAN+U+rVV10 single point, 3 runs (spin-polarised, light settings): from 44 s (12 atoms, 48 k-points) to 5.3 min (48 atoms, 12 k-points) on 16 vCPUs (Intel Xeon), summing to 6.8 min.", "r²SCAN+U+rVV10 single point with band energies, 2 runs (24 atoms, 48 k-points, spin-polarised): 3.1 min (bands at 45 k-points) and 3.4 min (bands at 118 k-points) on 16 vCPUs (Intel Xeon).", "Together these used 15 vCPU-hours."]}}